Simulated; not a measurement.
{"formula": "CuCo4GaS8", "space_group": "F-43m", "property": "refractive index and optical absorption", "method": {"name": "r²SCAN by independent particles, moved to HSE06's gap, without excitons, local fields, phonons or spin–orbit coupling", "program": "dft"}, "notes": ["The onsets share the error of HSE06's gap. In our tests on eight compounds of Cr, Fe, Co or Ni without moments, HSE06's gap was always wider than the measured one, by 0.5 to 2.3 eV, about as much as it lay above plain r²SCAN's.", "Coordinates of k are in the reciprocal axes of the conventional cell.", "The remaining notes are on the crystal's structure and ground state.", "r²SCAN puts Cu's and Ag's filled d levels too high, so such a compound's gap is typically 0.6 to 1.1 eV too narrow, and can close."], "caution": "Some of these results are doubtful; see the notes after them.", "structure": {"cell": {"a": 9.534}, "sites": [["Cu", "4a", 0, 0, 0], ["Co", "16e", 0.6277, 0.6277, 0.6277], ["Ga", "4c", 0.25, 0.25, 0.25], ["S", "16e", 0.3886, 0.3886, 0.3886], ["S", "16e", 0.8615, 0.8615, 0.8615]], "relaxed_in": "r²SCAN", "starting_structure": "a guess, made by putting other elements into another crystal's structure, and relaxing or resizing it with learned potentials"}, "values": {"refractive_index_at_long_wavelengths": 3.28, "electronic_permittivity": 10.7, "refractive_index_at_589_nm": 3.94, "abbe_number": null, "onset_of_direct_absorption_at_1_per_μm_eV": 2.33, "onset_above_band_gap_eV": 0.73, "onset_of_direct_absorption_at_10_per_μm_eV": 2.38, "direct_absorption_at_589_nm_per_μm": 0, "efficiency_of_an_ideal_solar_cell_0.5_μm_thick_by_direct_absorption_percent": 9.9}, "ground_state": {"method": "r²SCAN", "program": "dft", "energy_above_hull_meV_per_atom": 0, "magnetic_order": "none"}, "notes_on_the_results": {"notes": ["The shift to HSE06's gap, of 1.24 eV, is probably set by d or f levels. It would then be false for the other transitions, and this spectrum far from the real one.", "Every transition is moved up by 1.24 eV, which makes the least direct gap 2.33 eV, as in HSE06. The band gap in HSE06 is 1.60 eV, and without phonons nothing is absorbed between the two.", "The transition across r²SCAN's least direct gap, at a point near k = (0.99, 0.19, 0.19), is weak: its Kane energy 2|p|²/m is 0.13 eV, as a mean over polarisations. The first transition at that point whose mean Kane energy is 1 eV or more lies 2.07 eV higher. But absorption is strong just above that gap, so the transition across the least direct gap doesn't describe the edge.", "Up to 9 eV, the mean ε₂, smoothed, has peaks of 18 at 3.1 eV and 7.9 at 6.7 eV.", "The index rises by 0.7445 from 656 to 486 nm, for an Abbe number of 4.0, which doesn't count, since the crystal absorbs at or near those wavelengths.", "Sunlight (AM1.5G) offers 25.4 mA/cm² above the band gap of 1.60 eV, of which a film 500 nm thick on a mirror, with no reflection at its front, absorbs 8.5 by direct transitions. With only the radiative loss of a perfect absorber with that gap, a film's efficiency would be 9.9%. With so indirect a gap a real film also absorbs with a phonon's help, as silicon does, and could be far more efficient. That is as uncertain as the absorption near the edge.", "The shift exceeds the gap that it corrects, so the strength of the absorption near the edge is uncertain.", "If this gap lies between the filled and the empty d levels of Co, HSE06 may overstate it, since in pyrite it sets such levels over 1 eV farther apart than GW does (Zhang and Jiang, 2021, Front. Chem. 9, 747972). The onsets would then be too high, and the index too low."], "on_the_method": {"known_error": "In our test on pyrite, in which so large a shift was set by d levels, this method put the edge of absorption over 1 eV too high."}}, "run_times": {"this_property": ["HSE06 single point with band energies (14 atoms, 4×4×4 k-mesh, bands at 3 k-points): 39 s on 16 vCPUs (AMD EPYC).", "r²SCAN single point with independent-particle optics, 2 runs (14 atoms, 6×6×6 k-mesh): 19 s (1 k-point for the optics, 39 empty bands) and 3.5 min (66 empty bands) on 4 vCPUs (AMD EPYC).", "Together these used 26 vCPU-minutes."]}}